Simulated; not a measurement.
{"formula": "CdO", "space_group": "Fm-3m", "property": "the optical frequencies, with the atoms that move in each", "method": {"name": "lattice dynamics at Γ, starting from the crystal as relaxed in vdW-DF2", "program": "VASP 6.6.1", "run_in": "vdW-DF2", "as_run": ["VASP calculated the vibrations at Γ from displacements in vdW-DF2, for the relaxed crystal."], "in_general": "The harmonic frequencies at the zone centre of the primitive cell are calculated in the ground state's own method and magnetic order, for a metal or an insulator. They leave out the longitudinal shift, anharmonicity and the rest of the zone, so they can't show that a crystal is stable. Against 15 or more crystals' measurements, r²SCAN's and HSE06's highest frequency was typically 2 or 3% off, more if soft. Our DFT code gives the force constants, or VASP the forces on displaced atoms, from which our own scripts take them. The scripts impose the crystal's symmetry and the acoustic sum rule, and find the modes."}, "notes": ["VASP calculated the vibrations at Γ from displacements in vdW-DF2, for the relaxed crystal."], "structure": {"cell": {"a": 4.867}, "sites": [["Cd", "4a", 0, 0, 0], ["O", "4b", 0.5, 0.5, 0.5]], "relaxed_in": "vdW-DF2", "starting_structure": "a measured one from the Crystallography Open Database"}, "values": {"lowest_optical_vibration_at_Γ_in_cm⁻¹": 210, "highest_vibration_at_Γ_without_the_longitudinal_shift_in_cm⁻¹": 210}, "notes_on_the_results": {"notes": ["Optical vibrations at Γ in cm⁻¹: 210 (×3). Its kinetic energy is 88% O and 12% Cd.", "Each element's frequency in cm⁻¹, if one of its atoms moved in every primitive cell, all in step, with the other atoms held, as a root mean square over sites and directions: Cd 74 and O 197. That leaves out the forces between an atom and its own copies, the nearest 3.4 Å away, so an atom that moved alone could be far faster. The root mean square of all the frequencies at Γ, with the three acoustic ones as zero, is 149 cm⁻¹."]}, "run_times": {"this_calculation": ["VASP, vdW-DF2 forces in one displaced cell for Γ phonons, 2 runs (2 atoms, 19×19×19 k-mesh): 56 to 78 s each on 16 vCPUs (AMD EPYC)."]}}